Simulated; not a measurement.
{"formula": "Sr2NiPd3Sn4", "space_group": "P-4m2", "property": "optical response and colour of a metal", "method": {"name": "r²SCAN", "program": "dft", "known_error": "In our tests on 21 metals, its reflectance near 633 nm missed the measured one by 4 percentage points in the median, but by 19 to 28 in copper, TiN and AuAl₂, and in an earlier test by 38 in VN."}, "notes": ["The spectrum is that of independent particles, without local fields or spin–orbit coupling. The free electrons' damping isn't calculated, but taken as 0.1 eV. The transitions between bands are smeared by 0.1 eV, and their lifetimes, which would smooth peaks and dips, are left out.", "A reflectance is a flat surface's at normal incidence, and the colour is that of its mirror reflection in daylight. They and ε are means over polarisations. The film is free-standing and has that mean ε, and the sunlight is AM1.5G. The sphere is far smaller than the wavelength, and a value for a range is a mean over photon energy.", "The lowest plasmon is taken as the first energy at which ε₁ rises through zero with an ε₂ under 2, or under 5 if that zero is sharp. The strongest peak of energy loss can lie far higher. Over 8 eV ε₁ often grazes zero, so the plasmon can be many eV wide, and another zero could have counted. Its energy hasn't been tested against measurement."], "structure": {"cell": {"a": 4.581, "c": 10.838}, "sites": [["Sr", "2g", 0, 0.5, 0.2426], ["Ni", "1a", 0, 0, 0], ["Pd", "1b", 0.5, 0.5, 0], ["Pd", "2g", 0, 0.5, 0.6355], ["Sn", "1c", 0.5, 0.5, 0.5], ["Sn", "1d", 0, 0, 0.5], ["Sn", "2g", 0, 0.5, 0.8841]], "relaxed_in": "r²SCAN", "starting_structure": "a calculated one from the Alexandria database"}, "values": {"unscreened_plasma_energy_of_free_electrons_eV": 4.82, "least_unscreened_plasma_energy_over_polarisations_eV": 3.19, "polarisation_of_plasmon_and_onset": "across c", "lowest_plasmon_eV": 12.05, "interband_onset_eV": null, "reflectance_percent": {"450 nm": 49, "550 nm": 59, "633 nm": 65, "650 nm": 66}, "permittivity_at_633_nm": {"ε1": -8.5, "ε2": 10}, "interband_ε2": {"0.5 eV": 44, "0.75 eV": 57, "1 eV": 32, "1.25 eV": 26, "1.5 eV": 17, "2 eV": 10, "3 eV": 4.9, "5 eV": 6.9}, "plasmonic_quality_−ε1/ε2_at_633_nm": 0.81, "colour_CIELAB": {"L*": 82, "a*": 0, "b*": 10, "C*": 10}, "sunlight_absorbed_by_an_opaque_piece_percent": 34, "daylight_through_a_10_nm_film_percent": 41, "width_of_hyperbolic_range_eV": 0.0, "absorption_of_a_small_sphere_in_water_um2_per_um3": {"400 to 700 nm": 35, "700 to 1350 nm": 4.9}, "mean_interband_ε2_from_800_to_2500_nm": 36}, "ground_state": {"method": "r²SCAN", "program": "dft", "energy_above_hull_meV_per_atom": 18, "magnetic_order": "none"}, "notes_on_the_results": {"notes": ["The free electrons' plasma energy is 4.82 eV (5.5 across c and 3.2 along c). The plasmon is given for light polarised across c, where the crystal conducts best. That polarisation's ε₁ first rises through zero at 3.41 eV, but with an ε₂ of 4.5 that is too damped to count as a plasmon. With such a loss a zero counts only if its width is under a fifth of its energy, and this one's width is 1.35 eV. The lowest zero that is sharp, or has little loss, is the plasmon at 12.05 eV.", "Up to 8 eV, the mean ε₂ of the transitions between bands has local peaks of 64 at 0.7 eV and 7.5 at 4.5 eV. For light polarised across c, the ε₂ of the transitions between bands is already over 1 at 0.3 eV, the lowest energy that is looked at, so no onset is given. A clear window, in which it stays under 1 just above the plasmon, is looked for only where the plasmon lies under 5 eV.", "At 633 nm, depending on the polarisation, it reflects 67% across c and 60% along c, a contrast of 6 points by the unrounded values.", "Between 0.5 and 5 eV, a small sphere of it in water absorbs with its most prominent peak at 2.88 eV, where its cross-section for each volume is 55 μm² per μm³ and ε is −1.3 + 4.2i for the polarisation that absorbs most. The sphere's plasmon needs ε₁ near −3.5 and a small ε₂.", "From 3.00 eV to 3.40 eV, ε₁ is negative for one polarisation and positive for another, and that is the widest of several such stretches. But to count as hyperbolic it has to be larger in size than ε₂ in both, and no such range is 0.05 eV wide. Within that stretch it comes nearest at 3.22 eV, where ε is −1.3 + 4.7i across c and 1.2 + 4.6i along c."]}, "run_times": {"this_property": ["r²SCAN single point with independent-particle optics (10 atoms, 256 k-points, 128-point k-mesh for the optics, 173 bands, k·p interpolation between the k-points): 2.9 min on 4 vCPUs (AMD EPYC)."]}}